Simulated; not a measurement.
{"formula": "RbSc(SO4)2", "space_group": "P-3m1", "property": "Seebeck coefficient against doping and temperature", "of": {"carriers": "electrons"}, "method": {"name": "Boltzmann equation at a constant relaxation time, on r²SCAN's bands with spin–orbit coupling", "program": "The DFT code and BoltzTraP2 26.3.1", "known_error": "In our only tests with gaps over 1 eV in r²SCAN, on three oxides and TiCoSb, whose gaps reach 2.2 eV, it fell short of all 14 measured coefficients, typically by a third."}, "notes": ["BoltzTraP2 interpolated the bands from 40 k-points that symmetry leaves distinct, and misses further points near the edges by about 2 meV.", "Each mass is that of one parabolic band with as many electrons and the same conductivity or Seebeck coefficient.", "While one sign of carrier conducts, the coefficient depends on how the relaxation time changes with energy, and not on its length. The second set of values has scattering in proportion to the density of states, which in doped crystals missed measurements by more, nearly always falling short, and sometimes had the wrong sign.", "Doping only moves the Fermi level in the static crystal's bands, which is crude at 10²¹ per cm³. Phonon drag and polarons are left out, and whether the crystal can be so doped or so heated isn't calculated.", "The remaining notes are on the crystal's structure and ground state.", "The gap in r²SCAN is typically 20 to 30% too narrow, by our tests."], "caution": "Some of these results are doubtful; see the notes after them.", "structure": {"cell": {"a": 5.261, "c": 7.979}, "sites": [["Rb", "1a", 0, 0, 0], ["Sc", "1b", 0, 0, 0.5], ["S", "2d", "1/3", "2/3", 0.2777], ["O", "2d", "1/3", "2/3", 0.0965], ["O", "6i", 0.1809, 0.8191, 0.343]], "relaxed_in": "r²SCAN", "starting_structure": "a calculated one from the Materials Cloud three-dimensional crystals database, as copied in the data set Massive Atomic Diversity"}, "values": {"net_doping_per_cm3": [1e+18, 1e+19, 1e+20, 1e+21], "seebeck_coefficient_microvolt_per_K": {"300 K": [-578, -381, -190, -42], "600 K": [-661, -463, -268, -109], "900 K": [-727, -529, -334, -164]}, "seebeck_coefficient_with_scattering_by_density_of_states_microvolt_per_K": {"300 K": [-528, -332, -156, -12], "600 K": [-616, -418, -224, -43], "900 K": [-664, -466, -269, -83]}, "seebeck_coefficient_by_axis_microvolt_per_K": {"a": {"300 K": [-581, -383, -192, -43], "600 K": [-663, -465, -269, -110], "900 K": [-729, -530, -335, -165]}, "c": {"300 K": [-509, -311, -115, 25], "600 K": [-572, -373, -175, 7], "900 K": [-619, -420, -222, -31]}}, "conductivity_over_relaxation_time_1e18_per_ohm_m_s": {"300 K": [0.018, 0.18, 1.7, 13], "600 K": [0.015, 0.15, 1.4, 11], "900 K": [0.012, 0.12, 1.2, 9.9]}, "conductivity_over_relaxation_time_by_axis_1e18_per_ohm_m_s": {"a": {"300 K": [0.025, 0.25, 2.5, 19], "600 K": [0.022, 0.22, 2.1, 17], "900 K": [0.018, 0.18, 1.8, 15]}, "c": {"300 K": [0.0018, 0.018, 0.13, 0.19], "600 K": [0.00082, 0.008, 0.068, 0.19], "900 K": [0.00042, 0.0041, 0.037, 0.15]}}, "fermi_level_above_the_conduction_band_bottom_eV": {"300 K": [-0.11, -0.05, 0.02, 0.17], "600 K": [-0.28, -0.16, -0.03, 0.15], "900 K": [-0.47, -0.29, -0.11, 0.1]}, "conductivity_mass_in_electron_masses": {"300 K": [1.6, 1.6, 1.7, 2.2], "600 K": [1.9, 1.9, 1.9, 2.5], "900 K": [2.3, 2.3, 2.4, 2.9]}, "seebeck_mass_in_electron_masses": {"300 K": [1.9, 1.9, 1.9, 1.4], "600 K": [1.8, 1.8, 1.8, 2.0], "900 K": [2.0, 2.0, 2.1, 2.3]}, "highest_power_factor_over_relaxation_time_1e10_W_per_m_K2_s": {"300 K": 6.3, "600 K": 14, "900 K": 27}, "doping_at_that_power_factor_per_cm3": {"300 K": 1e+20, "600 K": 4e+20, "900 K": 1e+21}, "seebeck_coefficient_at_that_power_factor_microvolt_per_K": {"300 K": -161, "600 K": -152, "900 K": -164}, "gap_of_these_bands_eV": 4.74}, "ground_state": {"method": "r²SCAN", "program": "dft", "energy_above_hull_meV_per_atom": 10, "magnetic_order": "none"}, "notes_on_the_results": {"notes": ["The bands have a gap of 4.74 eV, against a gap of 4.75 eV without spin–orbit coupling.", "Within 0.3 eV of their bottom, the conduction bands have minima at Γ (one valley).", "The values without an axis are for grains of all orientations side by side. It can conduct under 5% as well along c as it does at best, so the coefficient there is of little use.", "The highest power factor is sought among the dopings of 10¹⁷ to 10²¹ per cm³ that give the coefficient the carriers' own sign, and leave the Fermi level within 0.5 eV of the gap. At 900 K it is still rising at one of those limits.", "The remaining notes are on the crystal's structure and ground state.", "The crystal lies 10 meV per atom above another structure of this formula, one from OQMD in space group P-3."]}, "run_times": {"this_property": ["r²SCAN+SOC single point with band energies, 2 runs (12 atoms, 75 k-points): 9 s (bands at 31 k-points) and 12 s (bands at 45 k-points) on 16 vCPUs (AMD EPYC).", "BoltzTraP2, band interpolation and Boltzmann transport (12 atoms, 9 bands, 40 irreducible k-points): 7 s on 4 vCPUs (AMD EPYC).", "BoltzTraP2, band interpolation and search for valleys (12 atoms, 9 bands, 40 irreducible k-points): 3 s on 4 vCPUs (AMD EPYC).", "Together these used 6.3 vCPU-minutes."]}}